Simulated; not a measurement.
{"formula": "C5H5AgN2O2", "space_group": "P2_1/c", "property": "relaxed structure and formation energy", "method": {"name": "r²SCAN+rVV10", "program": "dft", "known_error": "On molecular and organic crystals with hydrogen in our tests, none with a Hubbard U, it put 14 formation energies 0.1 eV per atom below their measured enthalpies, and made volumes 5% too small, on average. Its competing phases and elements may have used any of our builds. Put on one zero, their energies agreed within 0.13 meV per atom in nine of ten, but about one magnetic run in fifty ended in another state."}, "notes": ["The hull is built from a list of measured and predicted phases of these elements, in the same method. Most of those were relaxed by a learned potential and then loosely by DFT, which in a few left the potential's cell as it was.", "In our tests the cohesive energies of 22 transition metals missed by 0.4 eV per atom on average, and a compound carries its elements' errors in proportion.", "The formation energy leaves out zero-point energy, which matters with so much hydrogen.", "An organic compound can lie far above the hull and still keep, since its bonds change only over high barriers.", "The groups are judged by their atoms' distances, and leave out bonds to metals.", "A label such as C1 counts that element's sites, in the structure's order.", "The formation energy is relative to fcc Ag, graphite, O₂ molecules, N₂ molecules and H₂ molecules.", "Our list of phases has no other structure of this formula, so none was compared.", "r²SCAN+rVV10 puts Cu's and Ag's filled d levels too high, so such a compound's gap is typically 0.6 to 1.1 eV too narrow, and can close."], "values": {"formation_energy_eV_per_atom": -0.263, "energy_above_hull_meV_per_atom": 234, "cohesive_energy_eV_per_atom": 4.84, "band_gap_eV": 3.82, "gap_is_direct": false, "least_direct_gap_eV": 3.99, "density_g_per_cm3": 2.74, "volume_Å3_per_atom": 9.4, "magnetic_order": "none", "covalent_groups_of_non_metals_per_formula_unit": {"C5H5N2O2": 1}, "dimensions_of_bonding": 2, "is_polar": false, "nearest_neighbours_Å": {"C–H": 1.08, "C–O": 1.26, "C–N": 1.32, "Ag–N": 2.14}, "neighbours": {"Ag": "1 N at 2.14 Å, 4 O (1 at 2.24 and 3 at 2.61 to 2.84 Å) and 2 Ag at 3.03 Å [1 more O at 3.32 Å]", "C1": "2 O at 1.26 Å (125° apart) and 1 C at 1.52 Å", "C2": "2 H at 1.09 and 1.10 Å (107° apart), 1 N at 1.45 Å and 1 C at 1.52 Å (N–C–C 116°)", "C3 and C5": "1 H at 1.08 Å, 1 C at 1.37 Å and 1 N at 1.37 Å (C–C–N 106 to 109°)", "C4": "1 H at 1.08 Å and 2 N at 1.32 and 1.35 Å (N–C–N 111°)", "O1": "1 C at 1.26 Å and 1 Ag at 2.24 Å (C–O–Ag 106°)", "O2": "1 C at 1.26 Å and 3 Ag (1 at 2.61, 1 at 2.79 and 1 at 2.84 Å)", "N1": "3 C (1 at 1.35, 1 at 1.37 and 1 at 1.45 Å)", "N2": "2 C at 1.32 and 1.37 Å (106° apart) and 1 Ag at 2.14 Å", "H1, H2, H3, H4 and H5": "1 C at 1.08 to 1.10 Å"}, "shortest_distances_of_other_pairs_Å": {"Ag–C": 2.86}, "lowest_mixture_of_other_formulas": [{"formula": "NH4CH2O2N", "space_group": "Ibam", "share_of_atoms": 0.458, "formation_energy_eV_per_atom": -0.731, "structure_is_from": "the Materials Project"}, {"formula": "C", "share_of_atoms": 0.275}, {"formula": "NH4HCO3", "space_group": "Pccn", "share_of_atoms": 0.167, "formation_energy_eV_per_atom": -0.965, "structure_is_from": "the Materials Project"}, {"formula": "Ag", "share_of_atoms": 0.067}, {"formula": "N2", "space_group": "P4_2/mnm", "share_of_atoms": 0.033, "formation_energy_eV_per_atom": -0.047, "structure_is_from": "the Materials Project"}], "energy_above_that_mixture_meV_per_atom": 234}, "measured": ["Measured at 294 K: a = 8.829 Å, b = 13.493 Å, c = 5.252 Å and β = 106.34° (Hu et al., CrystEngComm, 2008; COD 7201958). The relaxed volume is 6.1% smaller. In the measured cell, the relaxed fractional coordinates put every atom but H within 0.08 Å of its measured place, and every H within 0.24 Å. A measured place of H is often rough, above all where it was found with X-rays, which hardly see H and put it too near the atom that it is bonded to.", "Measured: volume 10.01 Å³/atom (294 K, diffraction)."], "structure": {"cell": {"a": 8.818, "b": 12.943, "c": 5.13, "beta": 105.57}, "sites": [["Ag", "4e", 0.2286, 0.1875, 0.312], ["C", "4e", 0.0097, 0.1281, 0.8155], ["C", "4e", 0.1296, 0.5947, 0.9143], ["C", "4e", 0.339, 0.5707, 0.6673], ["C", "4e", 0.4048, 0.6582, 0.0484], ["C", "4e", 0.4948, 0.5969, 0.7277], ["O", "4e", 0.012, 0.6601, 0.4652], ["O", "4e", 0.1415, 0.1193, 0.7667], ["N", "4e", 0.2839, 0.6105, 0.8722], ["N", "4e", 0.4654, 0.1515, 0.5337], ["H", "4e", 0.1158, 0.5124, 0.9535], ["H", "4e", 0.1237, 0.6366, 0.0959], ["H", "4e", 0.2631, 0.5279, 0.503], ["H", "4e", 0.394, 0.694, 0.232], ["H", "4e", 0.4194, 0.0831, 0.8834]], "relaxed_in": "r²SCAN+rVV10", "before_relaxation": {"source": "a measured one from the Crystallography Open Database", "space_group": "P2_1/c", "cell": {"a": 8.829, "b": 13.493, "c": 5.252, "beta": 106.34}, "sites": [["Ag", "4e", 0.2239, 0.1851, 0.3144], ["C", "4e", 0.0092, 0.1296, 0.8125], ["C", "4e", 0.1301, 0.5973, 0.914], ["C", "4e", 0.3416, 0.5699, 0.6795], ["C", "4e", 0.4071, 0.658, 0.0416], ["C", "4e", 0.4944, 0.5955, 0.7355], ["O", "4e", 0.0143, 0.6568, 0.4724], ["O", "4e", 0.1404, 0.125, 0.7685], ["N", "4e", 0.2851, 0.6105, 0.8751], ["N", "4e", 0.464, 0.1514, 0.5353], ["H", "4e", 0.117, 0.5277, 0.9485], ["H", "4e", 0.127, 0.6338, 0.0716], ["H", "4e", 0.285, 0.5321, 0.5363], ["H", "4e", 0.4009, 0.6916, 0.1931], ["H", "4e", 0.438, 0.0781, 0.8649]]}}, "notes_on_the_results": {"notes": ["DFT reaches this structure both by itself and after a learned potential has taken the relaxation's first steps. No distortion of lower symmetry was looked for, except any that an order of spins or orbitals brings, so the crystal may be unstable against one.", "Its volume ends 6% smaller than in the measured structure from which it began. The calculation leaves out thermal and zero-point expansion.", "Through its 4 O and 1 N, Ag shares edges with 2 Ag, and corners with 2 Ag (Ag–O–Ag 132°). That count leaves out C.", "The strongest bonds, judged by their lengths, form layers, and the shortest contact between those is H–H at 2.19 Å. Between atoms other than H it is C–O at 3.29 Å.", "The relaxed crystal is itself among the listed phases, and the Materials Project or the COD lists a sample in its space group.", "No moments survive from a start with parallel spins.", "The band gap is indirect, from a point near k = (0.01, 0.17, −0.35) to the zone-boundary point k = (0.5, 0, 0). The least direct gap lies at a point near k = (0.27, 0, 0.17). Here k is in the reciprocal axes of the conventional cell."]}, "run_times": {"relaxation_and_ground_state": ["The learned potential PET-MAD, first guess at the structure, which DFT may not use (60 atoms): 29 s on 4 vCPUs (AMD EPYC).", "r²SCAN+rVV10 single point, 2 runs (60 atoms, 16 k-points, spin-polarised): 16 to 17 s each on 16 vCPUs (AMD EPYC).", "r²SCAN+rVV10 relaxation, 4 runs (60 atoms): from 16 s (12 k-points, 8 steps) to 31 s (16 k-points, 15 steps) on 16 vCPUs (AMD EPYC), summing to 97 s.", "r²SCAN+rVV10 single point with band energies, 3 runs (60 atoms, 16 k-points): from 12 s (bands at 10 k-points) to 24 s (bands at 56 k-points) on 16 vCPUs (AMD EPYC), summing to 55 s.", "Together these used 51 vCPU-minutes."]}}